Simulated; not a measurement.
{"material": "amorphous Ge₃₅Te₃₄S₃₁", "nominal_atomic_percent": {"Ge": 35.0, "S": 31.0, "Te": 34.0}, "how_its_cells_were_made": "A learned potential (a NEP) cooled 6 melts of about 100 atoms (starting temperature 1200 K) at 0.7 K/ps, under 0.3 GPa, and another, PET-MAD, annealed them. VASP, in r²SCAN+rVV10 without spin, then relaxed each glass's atoms and volume at 0 K. The melts were cooled under a load, which was chosen to bring six trial glasses near their measured densities. So fast a quench leaves more disorder than a real glass has, and the composition may really crystallise or unmix.", "cell": "Number 5 of 6. One cell's values scatter about the glass's.", "atoms_in_the_cell": {"Ge": 35, "S": 31, "Te": 34}, "structure": {"method": "A learned potential's quench, last relaxed in r²SCAN+rVV10 by our DFT code.", "cubic_cell_side_angstrom": 14.448, "positions_angstrom": {"Ge": [[11.53, 9.81, 10.3], [8.58, 11.17, 5.11], [0.24, 2.94, 13.43], [12.87, 1.38, 11.2], [13.51, 9.82, 13.76], [1.42, 8.21, 5.91], [12.26, 0.55, 5.23], [3.21, 2.02, 1.47], [12.78, 4.44, 1.45], [10.74, 1.38, 2.27], [6.27, 10.15, 7.19], [8.89, 4.59, 1.43], [6.97, 3.16, 11.06], [7.9, 7.95, 3.84], [6.07, 4.33, 3.23], [10.99, 6.14, 4.08], [10.38, 10.6, 0.52], [13.02, 12.27, 6.52], [3.67, 12.91, 2.36], [5.76, 7.87, 6.22], [3.71, 1.38, 5.16], [4.21, 0.71, 9.05], [4.63, 7.21, 4.13], [9.61, 10.91, 11.43], [8.27, 9.09, 12.56], [13.89, 1.09, 7.81], [4.09, 8.45, 9.13], [5.82, 12.57, 6.41], [1.83, 11.61, 14.31], [1.26, 12.87, 9.38], [12.4, 7.69, 7.48], [9.86, 12.35, 2.21], [5.34, 11.46, 14.07], [0.59, 10.71, 10.57], [9.53, 0.47, 10.38]], "S": [[3.51, 12.27, 13.01], [10.25, 1.01, 4.42], [9.82, 4.38, 3.59], [8.96, 2.22, 1.3], [11.56, 14.08, 10.76], [6.21, 7.27, 2.48], [4.18, 5.08, 4.43], [11.74, 14.29, 7.33], [1.52, 12.68, 1.83], [10.79, 11.79, 13.11], [0.67, 13.31, 7.24], [10.7, 8.5, 8.7], [9.11, 8.81, 0.17], [12.4, 9.89, 1.24], [12.77, 2.3, 2.18], [7.16, 10.07, 3.8], [11.34, 13.82, 1.4], [0.45, 4.42, 0.62], [3.54, 13.05, 9.39], [10.02, 8.0, 3.24], [7.75, 6.93, 5.8], [5.79, 9.97, 9.39], [8.54, 10.3, 7.14], [7.65, 13.2, 5.25], [4.64, 10.99, 1.71], [13.42, 13.32, 4.41], [13.06, 11.16, 9.45], [10.57, 11.55, 4.25], [4.66, 0.22, 1.47], [12.72, 1.82, 13.36], [13.58, 2.23, 5.8]], "Te": [[6.43, 0.23, 7.86], [13.44, 9.13, 5.5], [0.33, 4.48, 11.29], [3.55, 5.15, 11.32], [5.0, 6.28, 8.11], [12.54, 8.13, 12.02], [12.48, 3.5, 9.75], [1.43, 9.06, 0.09], [1.15, 5.84, 6.9], [3.51, 13.04, 5.07], [8.89, 2.02, 12.36], [9.84, 2.04, 8.23], [2.71, 2.14, 7.49], [2.82, 7.79, 11.34], [14.17, 12.24, 12.87], [7.68, 3.81, 8.65], [6.1, 1.99, 4.56], [7.49, 13.42, 2.19], [8.44, 6.85, 11.14], [0.88, 0.64, 10.75], [11.12, 5.64, 6.62], [2.59, 9.91, 7.55], [4.76, 3.95, 0.82], [6.48, 5.39, 12.5], [13.4, 6.23, 3.21], [8.13, 12.69, 10.1], [1.76, 2.08, 3.62], [11.03, 5.26, 14.28], [2.46, 8.53, 3.55], [14.41, 7.09, 9.02], [4.68, 1.88, 11.38], [5.7, 9.18, 12.88], [7.32, 13.13, 13.9], [1.99, 1.09, 13.83]]}}, "density": {"method": "The volume that VASP's r²SCAN+rVV10 gave after the learned potential's quench.", "known_error": "It was about 4% under the measured density in 32 chalcogenide glasses and films.", "g_per_cm3": 4.34}, "thermal_conductivity": {"method": "Calculated by the harmonic theory of Allen and Feldman, in r²SCAN+rVV10 without spin, by our plane-wave PAW DFT code. That relaxed the cell's atoms again at its volume, to 0.003 eV/Å, and found its force constants by perturbation theory, at 300 eV and Γ. They were interpolated to 4×4×4 wavevectors, with the long-ranged forces of the Born charges. A mode's diffusivity sums its couplings to the others by the heat flux, and we gave that sum's delta function a Gaussian's standard deviation of 0.45 meV, which is four spacings of the lower half of the modes. The modes have Bose–Einstein statistics, and the structure is frozen at every temperature. Anharmonicity, the long free paths of sound waves, any electrons' heat and a film's interfaces are left out.", "known_error": "It usually reads low, and it failed its check on changes. For about 35 chalcogenide glasses and films at room temperature, it gave a median of about 0.75 of the measured value, and 0.6 to 1.15 for eight in ten. Most bulk selenides read about 0.7, as did Ge₂Sb₂Te₅, the best-measured film, while one laboratory's films and two Te-rich glasses mostly read high. It followed the changes among bulk Ge–Ga–Se glasses, but among like tellurides it did worse than assuming none. Other temperatures are unchecked, and many such glasses soften or crystallise below 600 K.", "at_300_k_w_per_m_k": 0.147, "along_x_y_and_z_at_300_k_w_per_m_k": [0.161, 0.137, 0.144], "by_temperature_w_per_m_k": {"100 K": 0.131, "150 K": 0.14, "200 K": 0.144, "250 K": 0.146, "300 K": 0.147, "400 K": 0.149, "500 K": 0.149, "600 K": 0.15}}, "dielectric_response": {"method": "Perturbation theory in r²SCAN+rVV10 by our DFT code, on one shifted k-point, with the ions' part from the harmonic modes at Γ. One soft mode can dominate that part in a cell.", "known_error": "These weren't checked against measurements, and defect levels in a quenched cell's gap can inflate them. In 99 chalcogenide cells the electronic constant was a median 6% above that of a method in VASP, and the static one 9%. In this cell, the program warned that the k-points may be too few for this response.", "electronic_dielectric_constant": 9.91, "static_dielectric_constant": 16.5, "mean_born_charges_e": {"Ge": 2.31, "S": -1.85, "Te": -0.69}}, "run_times": ["r²SCAN+rVV10 relaxation, perturbation theory with a field and Allen–Feldman sums in our DFT code (100 atoms): 777 s on 16 vCPUs (AMD EPYC)."]}